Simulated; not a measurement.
{"formula": "BaYCuSe3", "space_group": "Cmcm", "property": "electric field gradients and quadrupole couplings", "method": {"name": "r²SCAN+rVV10", "program": "dft", "known_error": "In our tests on 74 crystals, 83 quadrupole couplings of various elements lay typically 10% from the measured ones, and within 25% four times in five, though small ones can be far off."}, "notes": ["The gradients are for atoms at rest. Vzz is the tensor's principal value of largest size. A coupling is the size of eQVzz/h, for the isotope's tabulated quadrupole moment Q (Stone, IAEA, INDC(NDS)-0833, 2021). A site's number counts its element's sites in the structure's order.", "The remaining notes are on the crystal's structure and ground state.", "r²SCAN+rVV10 puts Cu's and Ag's filled d levels too high, so such a compound's gap is typically 0.6 to 1.1 eV too narrow, and can close."], "caution": "Some of these results are doubtful; see the notes after them.", "values": {"sites": {"Ba": {"Vzz_1e21_V_per_m2": 1.65, "asymmetry": 0.35, "isotope": "137Ba", "quadrupole_coupling_size_MHz": 9.44, "highest_NQR_line_MHz": 4.82}, "Y": {"Vzz_1e21_V_per_m2": 1.11, "asymmetry": 0.43}, "Cu": {"Vzz_1e21_V_per_m2": -1.0, "asymmetry": 0.67, "Vzz_axis": "along c", "isotope": "63Cu", "quadrupole_coupling_size_MHz": 5.33, "highest_NQR_line_MHz": 2.86}, "Se1": {"Vzz_1e21_V_per_m2": -8.57, "asymmetry": 0.94}, "Se2": {"Vzz_1e21_V_per_m2": 9.07, "asymmetry": 0.06}}}, "structure": {"cell": {"a": 4.148, "b": 13.908, "c": 10.591}, "sites": [["Ba", "4c", 0, 0.2538, 0.25], ["Y", "4a", 0, 0, 0], ["Cu", "4c", 0, 0.5329, 0.25], ["Se", "4c", 0, 0.9321, 0.25], ["Se", "8f", 0, 0.3649, 0.5617]], "relaxed_in": "r²SCAN+rVV10", "starting_structure": "a calculated one from the Open Quantum Materials Database"}, "ground_state": {"method": "r²SCAN+rVV10", "program": "dft", "energy_above_hull_meV_per_atom": 0, "magnetic_order": "none"}, "notes_on_the_results": {"notes": ["By Löwdin's projections, Cu's d orbitals hold 9.80 electrons, and dxy + dx²−y² − (dxz + dyz)/2 − dz² is +0.02, with z along the axis of Vzz. These counts move charge from anions to cations, so they compare only between sites with like neighbours, and to about 0.03 electron. A positive imbalance makes Vzz more positive, but uneven p orbitals, which aren't counted, often outweigh it.", "Where the asymmetry is near 1, Vzz's sign and axis say little.", "The remaining notes are on the crystal's structure and ground state.", "The crystal's relaxation began in space group Pnma with 24 atoms in the primitive cell, and ended within 0.03 Å of the higher symmetry of space group Cmcm."]}, "run_times": {"this_property": ["r²SCAN+rVV10 single point with electric field gradients (12 atoms, 144 k-points): 39 s on 4 vCPUs (Intel Xeon).", "r²SCAN+rVV10 single point (12 atoms, 144 k-points): 47 s on 4 vCPUs (Intel Xeon).", "Together these used 5.7 vCPU-minutes."]}}